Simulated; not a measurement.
{"series": "Capture at the (+2/+1) level of N_i in silicon, alone and with a neighbouring defect", "what_changes": "the neighbour", "about": "These values are gathered from the members' own records, and the series may have further members that aren't given here. A pair of members is compared in the methods that have both. The methods disagree on it if two put it in opposite orders, each by more than any stated margin, and it's otherwise too close to tell if one is within that margin. Signs are counted likewise. A percentage is null where the mean size is within the margin. Agreement between methods doesn't show that they're right.", "quantities": [{"quantity": "the level above the valence band, in eV", "methods_and_checks": ["DFT, in supercells of 120 to 224 sites, with the screened hybrid HSE06, r²SCAN with 1/ε∞ of exact exchange (DD-r²SCAN), the middle-range hybrid HISS and plain r²SCAN. Each has its own band edges and its own curves, along the line between the two charges' minima. A small v is a vacancy. HSE06's levels passed their lab check, missing 55 measured ones, mostly in Si, Ge and GaN, by 0.13 eV on average (10% of the gap), while HISS's and r²SCAN's failed it. HSE06's differences within a host missed by 0.14 eV, nearly their own mean size, its only three in oxides were about 0.4 eV too shallow, and no gate oxide or silicon nitride was checked."], "members": [{"member": "As_Si–N_i", "note": "+1 is never the stable charge. Its own record has further notes. It's outside the gap in r²SCAN.", "HSE06": 0.23, "DD-r²SCAN": 0.15, "HISS": 0.38, "r²SCAN": -0.03}, {"member": "Sb_Si–N_i", "note": "Its own record has further notes. It's outside the gap in r²SCAN.", "HSE06": 0.17, "DD-r²SCAN": 0.09, "HISS": 0.32, "r²SCAN": -0.08}, {"member": "Bi_Si–N_i", "note": "Its own record has further notes. It's outside the gap in r²SCAN.", "HSE06": 0.16, "DD-r²SCAN": 0.08, "HISS": 0.31, "r²SCAN": -0.09}], "agreement": {"margin": 0.03, "all methods": {"on_each_member's_sign": {"agree": 0, "disagree": 2, "too_close_to_tell": 1}, "on_each_pair's_order": {"agree": 2, "disagree": 0, "too_close_to_tell": 1}}, "DD-r²SCAN against HSE06": {"on_each_member's_sign": {"agree": 3, "disagree": 0}, "on_each_pair's_order": {"agree": 2, "disagree": 0, "too_close_to_tell": 1}, "mean_difference": -0.08, "mean_absolute_difference_as_percent_of_the_mean_size": 42.9, "mean_absolute_difference_in_changes_between_members_as_percent_of_their_mean_size": 0.0}, "HISS against HSE06": {"on_each_member's_sign": {"agree": 3, "disagree": 0}, "on_each_pair's_order": {"agree": 2, "disagree": 0, "too_close_to_tell": 1}, "mean_difference": 0.15, "mean_absolute_difference_as_percent_of_the_mean_size": 80.4, "mean_absolute_difference_in_changes_between_members_as_percent_of_their_mean_size": 0.0}, "r²SCAN against HSE06": {"on_each_member's_sign": {"agree": 0, "disagree": 2, "too_close_to_tell": 1}, "on_each_pair's_order": {"agree": 2, "disagree": 0, "too_close_to_tell": 1}, "mean_difference": -0.253, "mean_absolute_difference_as_percent_of_the_mean_size": 135.7, "mean_absolute_difference_in_changes_between_members_as_percent_of_their_mean_size": 14.3}}}, {"quantity": "the mean of the two charges' relaxation energies, in eV", "methods_and_checks": ["DFT, in supercells of 120 to 224 sites, with the screened hybrid HSE06, r²SCAN with 1/ε∞ of exact exchange (DD-r²SCAN), the middle-range hybrid HISS and plain r²SCAN. Each has its own band edges and its own curves, along the line between the two charges' minima. A small v is a vacancy. These missed their lab check: 20 in HSE06, mostly in GaN, were too large by 0.17 eV on average (53% of their mean), as an offset and not a factor, though changes within a host were good to 28%."], "members": [{"member": "As_Si–N_i", "note": "+1 is never the stable charge. Its own record has further notes.", "HSE06": 0.12, "DD-r²SCAN": 0.12, "HISS": 0.14, "r²SCAN": 0.11}, {"member": "Sb_Si–N_i", "note": "Its own record has further notes.", "HSE06": 0.14, "DD-r²SCAN": 0.14, "HISS": 0.15, "r²SCAN": 0.12}, {"member": "Bi_Si–N_i", "note": "Its own record has further notes.", "HSE06": 0.15, "DD-r²SCAN": 0.15, "HISS": 0.16, "r²SCAN": 0.13}], "agreement": {"margin": 0.03, "all methods": {"on_each_member's_sign": {"agree": 3, "disagree": 0}, "on_each_pair's_order": {"agree": 0, "disagree": 0, "too_close_to_tell": 3}}, "DD-r²SCAN against HSE06": {"on_each_member's_sign": {"agree": 3, "disagree": 0}, "on_each_pair's_order": {"agree": 0, "disagree": 0, "too_close_to_tell": 3}, "mean_difference": 0.0, "mean_absolute_difference_as_percent_of_the_mean_size": 0.0, "mean_absolute_difference_in_changes_between_members_as_percent_of_their_mean_size": null}, "HISS against HSE06": {"on_each_member's_sign": {"agree": 3, "disagree": 0}, "on_each_pair's_order": {"agree": 0, "disagree": 0, "too_close_to_tell": 3}, "mean_difference": 0.0133, "mean_absolute_difference_as_percent_of_the_mean_size": 9.8, "mean_absolute_difference_in_changes_between_members_as_percent_of_their_mean_size": null}, "r²SCAN against HSE06": {"on_each_member's_sign": {"agree": 3, "disagree": 0}, "on_each_pair's_order": {"agree": 0, "disagree": 0, "too_close_to_tell": 3}, "mean_difference": -0.0167, "mean_absolute_difference_as_percent_of_the_mean_size": 12.2, "mean_absolute_difference_in_changes_between_members_as_percent_of_their_mean_size": null}}}, {"quantity": "the classical barrier to capturing a hole, in eV, where the level is in the gap and the curves give one under 2.5", "methods_and_checks": ["DFT, in supercells of 120 to 224 sites, with the screened hybrid HSE06, r²SCAN with 1/ε∞ of exact exchange (DD-r²SCAN), the middle-range hybrid HISS and plain r²SCAN. Each has its own band edges and its own curves, along the line between the two charges' minima. A small v is a vacancy. These missed their lab check: half of 16 in HSE06 were 0.12 to 2.3 eV where the measured activation energy is under 0.09, so a high one doesn't show that the real capture is slow."], "members": [{"member": "As_Si–N_i", "note": "+1 is never the stable charge. Its own record has further notes.", "HSE06": 0.01, "DD-r²SCAN": 0.0, "HISS": 0.08}, {"member": "Sb_Si–N_i", "note": "Its own record has further notes.", "HSE06": 0.0, "DD-r²SCAN": 0.01, "HISS": 0.03}, {"member": "Bi_Si–N_i", "note": "Its own record has further notes.", "HSE06": 0.0, "DD-r²SCAN": 0.01, "HISS": 0.02}], "agreement": {"margin": 0.03, "all methods": {"on_each_member's_sign": {"agree": 0, "disagree": 0, "too_close_to_tell": 3}, "on_each_pair's_order": {"agree": 0, "disagree": 0, "too_close_to_tell": 3}}, "DD-r²SCAN against HSE06": {"on_each_member's_sign": {"agree": 0, "disagree": 0, "too_close_to_tell": 3}, "on_each_pair's_order": {"agree": 0, "disagree": 0, "too_close_to_tell": 3}, "mean_difference": 0.00333, "mean_absolute_difference_as_percent_of_the_mean_size": null, "mean_absolute_difference_in_changes_between_members_as_percent_of_their_mean_size": null}, "HISS against HSE06": {"on_each_member's_sign": {"agree": 0, "disagree": 0, "too_close_to_tell": 3}, "on_each_pair's_order": {"agree": 0, "disagree": 0, "too_close_to_tell": 3}, "mean_difference": 0.04, "mean_absolute_difference_as_percent_of_the_mean_size": null, "mean_absolute_difference_in_changes_between_members_as_percent_of_their_mean_size": null}}}]}